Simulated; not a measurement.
{"formula": "Cd4Te3Se", "space_group": "P-43m", "property": "point defect", "of": {"defect": "interstitial Se"}, "method": {"name": "HSE06 supercell at one k-point, with the atoms held where r²SCAN+rVV10 left them after a search in PBEsol, and corrected for its size", "program": "VASP 6.6.1, with our DFT code for the band gap and the permittivities, and pydefect 0.10.1 for the correction", "known_error": "This sort of defect wasn't checked systematically, but donors' levels deeper than 0.1 eV were 0.3 eV from measured ones on average, and anion vacancies' 0.5 eV."}, "notes": ["Charges from +2 to −2 were calculated, in a supercell of 48 atoms whose images lie 11.1 Å apart. There, at one mean-value k-point, away from Γ, VASP relaxed 17 defect structures with PBEsol, and then, with r²SCAN+rVV10, the best at each charge that the defect held. A relaxation stops, often at its first step in the second functional, once it is predicted to gain under 4 meV more in the first or 8 meV in the second, and that gain is counted. One that runs out of steps may have up to 50 meV left. The size correction (after Kumagai and Oba) uses a static permittivity of 10.5.", "Only its likeliest places were calculated, so a lower one may have been missed. Only the nearest neighbours are listed, so longer bonds may be left out.", "The remaining notes are on the crystal's structure and ground state.", "Without spin–orbit coupling, a narrow gap in r²SCAN+rVV10 of a compound of Sb, Te, Hg or Tl can be too wide as well as too narrow.", "With spin–orbit coupling a gap in r²SCAN+rVV10 is usually too narrow, so it needn't be nearer the real one than the gap without."], "caution": "Some of these results are doubtful; see the notes after them.", "structure": {"cell": {"a": 6.414}, "sites": [["Cd", "4e", 0.2409, 0.2409, 0.2409], ["Te", "3c", 0, 0.5, 0.5], ["Se", "1a", 0, 0, 0]], "relaxed_in": "r²SCAN+rVV10", "starting_structure": "an ordered model of a disordered alloy, made by putting other elements into a structure from the Materials Project or the Crystallography Open Database and relaxing it with the learned potential PET-OMat"}, "values": {"host_band_gap_eV": 1.44, "stable_charges": [2, 0], "further_charges_may_be_stable": true, "transition_levels": [{"charges": "+2/0", "above_valence_band_eV": 0.11, "below_conduction_band_eV": 1.34}]}, "ground_state": {"method": "r²SCAN+rVV10", "program": "our DFT code", "energy_above_hull_meV_per_atom": 11, "magnetic_order": "none"}, "notes_on_the_results": {"notes": ["VASP then ran HSE06 on three of the defect's structures and on the perfect cell, with the atoms held. Those are the states that were stable in r²SCAN or might become so, and the hybrid hasn't tested any other charge. The valence-band top is the perfect cell's highest level, moved by r²SCAN's step from its k-point to the true top, and the gap of 1.4 eV is HSE06's by our DFT code. These values leave out spin–orbit coupling, which narrows the ground state's gap by 0.23 eV.", "As the Fermi level rises through the gap, the defect's charge goes from +2 to 0. (+2/0) lies 0.11 eV above the valence-band top and 1.34 eV below the conduction-band bottom. It takes more than one electron at once, but there the charge +1 lies 0.04 eV higher, so near that a negative U isn't shown. No negative state was found to be stable in the gap.", "Counting from the valence-band top, the study from r²SCAN+rVV10's energies, in the same gap, has (+2/+1) at 0.08 eV; (+1/0) at 0.09 eV.", "At a charge of 0, it has 1 Se at 2.38 Å and 2 Cd at 2.63 to 2.69 Å, and one Se atom has moved 1.3 Å away from it. At a charge of +2, it has 3 Te at 2.74 Å and 3 Cd at 3.04 Å.", "That near the valence-band top, and at so high a charge, (+2/0) may not lie in the gap at all, given the error of the correction for the cell's size.", "Another form of this crystal is 3 meV per atom lower, so this one may be unstable to a distortion that this supercell can't hold."]}, "run_times": {"this_property": ["Our DFT code, r²SCAN single point, 2 runs (8 atoms): 7 s (32 k-points) and 11 s (128 k-points) on 4 vCPUs (AMD EPYC).", "Our DFT code, r²SCAN single point with band energies, 3 runs (8 atoms): from 4 s (32 k-points, bands at 2 k-points) to 10 s (5×5×5 k-mesh, bands at 4 k-points) on 4 vCPUs (AMD EPYC), summing to 21 s.", "Our DFT code, HSE06 single point (8 atoms, 54 k-points): 25 s on 16 vCPUs (AMD EPYC).", "Our DFT code, r²SCAN DFPT Γ-point phonons, permittivity and Born charges with their ground state (8 atoms, 5×5×5 k-mesh, 7×7×7 k-mesh for the density and further k-points of its own for the field's response): 68 s on 16 vCPUs (AMD EPYC).", "pydefect, finite-size charge corrections, 18 runs: 1 to 3 s each on 4 vCPUs, summing to 37 s.", "Its runs, timed or not, include those on the perfect crystal, and the semilocal search for the defect's structures."]}}